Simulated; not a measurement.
{"step": "CHNH2* → NH2* + CH*", "face": "Al₃Ti(110)", "about": "Part of a network of reactions for the thermal atomic layer deposition of Al3Ti on itself. The slab was cut from the crystal at rev-vdW-DF2's lattice (a = 3.833, c = 8.610 Å), and is 8.1 Å thick, with its lowest 57% of atoms held and Al outermost. In rev-vdW-DF2 it had the lowest surface energy of 23 endings of 9 low-index faces that aren't polar, each in its smallest cell, at chemical potentials midway between those of the film's equilibria with its two neighbouring solids. In rev-vdW-DF2's tests of this slab with Cl, CO and an adatom, a finer k-mesh than the energies' moved an energy of adsorption by up to 0.03 eV (1.9%), a wider cell (where the site was the same) by 0.007 eV (0.5%), and more held layers by 0.07 eV (4.5%), where the percentages are of those energies' mean size.", "method": "Plane-wave PAW DFT in our DFT code. rev-vdW-DF2 made the structures and vibrations, from starts that learned potentials proposed, and r²SCAN+rVV10, optB88-vdW and RPBE are single points on those structures. optB88-vdW is close kin to rev-vdW-DF2, so their agreement shows little, and RPBE has no dispersion, so it binds large fragments too weakly. A star marks what is adsorbed. Each fragment is alone in its cell on a clean face, where a film that grows is crowded and rough. Energies are electronic, with no zero-point energy unless they say so. The slab is Al66Ti18, with its lowest 48 atoms held, in a cell of 1.40 nm² by 25 Å, with a dipole correction. Its k-mesh is 2×2 shifted for structures and 3×3 shifted for energies, which are extrapolated from a Gaussian smearing of 0.2 eV. Each energy had a search for lower electronic states. rev-vdW-DF2's also tested for a magnet, and the other methods have spin only where it found one. Wavenumbers are with the slab held still, so by the reduced mass the stretch of a bond to one of its atoms is too low, by up to about half where that atom is much the lighter. Reactants and products are each at their lowest found, and apart, from runs that aren't among those timed here. Atoms count as bonded within 1.22 times the sum of their covalent radii plus 0.1 Å, and hollows of different stacking aren't told apart.", "search": "The learned potential PET-MAD began 18 scans and 40 guesses with the bonds half made, and refined the lowest, which it also tried at 24 other places. Another learned potential climbed from 32 copies of the lowest tops. DFT tried 2 of the lowest paths, and a lower one may exist. Moves between sites and conformers are taken to be faster than the step. One calculator jumped between all these structures, which is the likely cause of any warning on its trajectory's energy.", "known_errors": ["Against 15 barriers of small molecules on Ru, Rh, Ir and NiAl, derived from measurements (three are those of functionals that match molecular beams, one of them RPBE), the mean absolute error was 0.41 eV (46% of the mean size) in rev-vdW-DF2, 0.50 (55%) in r²SCAN+rVV10, 0.35 (39%) in optB88-vdW and 0.16 (18%) in RPBE. On average rev-vdW-DF2 put the 7 from the gas 0.56 eV (77%) too low, the 5 splittings on the surface 0.29 eV (31%) too low and the 3 recombinations 0.28 eV (22%) too high. In rev-vdW-DF2, 29 differences between them of over 0.2 eV (0.87 on average) were 58% off, and 86% had the right sign. So rev-vdW-DF2 missed our pass mark (0.2 eV and 25%, with differences under 50% off and 85% right in sign). RPBE met it. Trends between faces are barely tested. No measured case had a halogen, a precursor or a large ligand, or was on Mo or a silicide.", "A random 162 steps were searched again on PET-MAD alone, about three times as hard and from another seed. In rev-vdW-DF2 its top was over 0.1 eV lower (about 14% of a typical barrier) in 24, and that much higher in 11. Only 10 of the lower ones were converged saddles that lead to the products, and those were at most 0.5 eV lower.", "As a test of the program alone, VASP made r²SCAN+rVV10 single points on the same structures for 1099 steps of smaller fragments without spin. Its barriers differed from our DFT code's by a mean 0.004 eV (0.6% of their mean size), and by at most 0.03."], "outcome": "The top is a saddle that was converged on DFT's forces, with a negative curvature along its mode. DFT relaxations from its two sides gave the structures before and after it. Those could stop at 0.05 eV/Å, so either may be a shelf and no true minimum.", "top_above_the_reactants_eV": {"rev-vdW-DF2": 0.57, "r²SCAN+rVV10": 0.61, "optB88-vdW": 0.52, "RPBE": 0.55, "range": "0.09 eV, 16% of their mean size (0.09 eV without RPBE)"}, "reaction_energy_eV": {"rev-vdW-DF2": -1.24, "r²SCAN+rVV10": -1.37, "optB88-vdW": -1.28, "RPBE": -1.19, "range": "0.18 eV, 14% of their mean size (0.13 eV without RPBE)", "signs": "agree"}, "rates": {"about": "By transition-state theory, at kT/h over the highest in free energy of the top and the two sides, with no tunnelling, diffusion or count of equivalent paths. Where two fragments meet, a constant is per site, and is to be multiplied by both coverages. The adsorbate's atoms vibrate harmonically on a rigid slab, with imaginary modes and those under 50 cm⁻¹ raised to that, which understates the entropy of what is loosely bound.", "°C": [200, 300, 400], "forward": {"rev-vdW-DF2_zero_point_change_to_the_top_eV": -0.11, "rev-vdW-DF2_prefactor_over_the_top_at_300_°C_per_s": "1.8e+13", "log10_rate_constant_per_s": {"rev-vdW-DF2": [8.2, 9.2, 9.9], "r²SCAN+rVV10": [7.8, 8.8, 9.6], "optB88-vdW": [8.7, 9.6, 10.2], "RPBE": [8.4, 9.4, 10.0], "range": [0.9, 0.8, 0.6], "range_without_RPBE": [0.9, 0.8, 0.6]}}, "backward": {"rev-vdW-DF2_zero_point_change_to_the_top_eV": -0.04, "rev-vdW-DF2_prefactor_over_the_top_at_300_°C_per_s": "1.9e+13", "log10_rate_constant_per_s": {"rev-vdW-DF2": [-5.7, -2.4, 0.0], "r²SCAN+rVV10": [-7.5, -3.8, -1.2], "optB88-vdW": [-5.6, -2.3, 0.1], "RPBE": [-4.9, -1.7, 0.6], "range": [2.6, 2.1, 1.8], "range_without_RPBE": [1.9, 1.5, 1.3]}}}, "in_rev-vdW-DF2": {"apart": {"CHNH2*": "C to 2 Al and 1 Ti; N to 1 Al", "CH*": "C to 3 Al and 1 Ti", "NH2*": "N to 2 Al"}, "along_the_path": {"before": {"eV_against_the_top_on_the_structures_mesh": -0.58, "parting_C1–N3_Å": 1.51, "bonded": "C to 2 Al and 1 Ti; N to 1 Al"}, "top": {"eV_against_the_top_on_the_structures_mesh": 0.0, "parting_C1–N3_Å": 2.08, "bonded": "C to 2 Al and 1 Ti; N to 1 Al"}, "after": {"eV_against_the_top_on_the_structures_mesh": -1.78, "parting_C1–N3_Å": 3.24, "bonded": "C to 2 Al and 1 Ti; N to 2 Al"}}, "at_the_top": {"bonds_to_the_slab_Å": {"C1–Al(s)": [1.97, 2.28], "C1–Ti(s)": [2.13], "N3–Al(s)": [1.87]}, "own_bonds_Å": {"C1–H2": 1.09, "N3–H4": 1.02, "N3–H5": 1.02}, "bader_charge_e": -1.8, "bader_charges_e": {"C1": -1.31, "H2": 0.04, "N3": -1.26, "H4": 0.36, "H5": 0.36}, "work_function_eV": {"clean": 4.3, "with_it": 3.97}, "d_band_centre_of_the_bonded_atoms_when_clean_eV": 1.23, "largest_move_of_a_slab_atom_Å": 0.28, "wavenumbers_cm-1": "395i 104 152 386 428 490 537 598 608 630 937 1495 3037 3393 3498", "structure_Å": "C1 0.00 0.00 0.73; H2 -0.38 0.51 1.62; N3 1.49 -0.82 1.94; H4 1.05 -1.40 2.65; H5 1.89 0.02 2.36; Ti(s) 0.38 0.87 -1.17; Al(s) -1.16 -1.45 0.08; Al(s) 1.81 -1.26 0.15"}}, "run_times": ["a search for a fragment's poses with the learned potential PET-MAD (89 atoms): 235 s on 16 vCPUs (AMD EPYC).", "a search for a step's saddles with the learned potential PET-MAD (89 atoms): 452 s on 16 vCPUs (AMD EPYC).", "rev-vdW-DF2 search for a saddle and its ends in our DFT code, with the learned potential PET-MAD choosing the steps (89 atoms): 1,480 s on 16 vCPUs (Intel Xeon).", "rev-vdW-DF2 relaxation of a slab in our DFT code (84 atoms): 22 s on 16 vCPUs (AMD EPYC).", "rev-vdW-DF2 single point on a slab in our DFT code, with a search for lower electronic states, 3 runs (84 to 89 atoms): 16 to 259 s each on 16 vCPUs (AMD EPYC, Intel Xeon).", "r²SCAN+rVV10 single point on a slab in our DFT code, with a search for lower electronic states, 2 runs (84 to 89 atoms): 87 to 378 s each on 16 vCPUs (AMD EPYC, Intel Xeon).", "optB88-vdW single point on a slab in our DFT code, with a search for lower electronic states, 2 runs (84 to 89 atoms): 23 to 34 s each on 16 vCPUs (AMD EPYC).", "RPBE single point on a slab in our DFT code, with a search for lower electronic states, 2 runs (84 to 89 atoms): 21 to 294 s each on 16 vCPUs (AMD EPYC, Intel Xeon).", "searches for saddles and their ends with a learned potential, and not DFT (89 atoms): 18 s on one shared H100.", "rev-vdW-DF2 force constants of an adsorbate by finite differences in our DFT code (89 atoms): 351 s on 16 vCPUs (AMD EPYC)."]}